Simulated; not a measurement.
{"formula": "V3W(PO4)6", "space_group": "P1", "property": "band gap", "method": {"name": "HSE06, without phonons or spin–orbit coupling, but for the values that name the coupling", "program": "dft", "known_error": "In our tests on seven magnetic oxides of Ti or V, HSE06's gap was 0.9 to 2.2 eV wider than the measured one."}, "notes": ["HSE06's band edges were sought on its k-mesh, at points where the ground state's bands lie at or near their edges, and where its own levels pointed to a narrower gap. So a place that symmetry doesn't fix is usually taken from those bands, and is only rough.", "Excitations within a partly filled d shell can absorb light far below this gap.", "That is with the moments along c, and is only an estimate, since a magnet's band edges may be other states in the two methods.", "Coordinates of k are in the reciprocal axes of the conventional cell.", "The remaining notes are on the crystal's structure and ground state.", "r²SCAN+U can choose the wrong magnetic order, or give one to a crystal that really has none.", "A U can give moments to a compound with one d electron that really has none, as it does the metal SrVO₃, and VO₂, whose ions really pair.", "With a U, an order of the d orbitals can distort a crystal far more than it really does."], "caution": "The crystal's structure or ground state is in some doubt; see the notes after the results.", "structure": {"cell": {"a": 8.383, "b": 8.405, "c": 8.706, "alpha": 90.58, "beta": 118.34, "gamma": 119.71}, "sites": [["V", "1a", 0, 0, 0], ["V", "1a", 0.0002, 0.4972, 0.5109], ["V", "1a", 0.5724, 0.28, 0.8621], ["W", "1a", 0.567, 0.7779, 0.3551], ["P", "1a", 0.0553, 0.3837, 0.1762], ["P", "1a", 0.0745, 0.1786, 0.691], ["P", "1a", 0.5014, 0.8866, 0.6927], ["P", "1a", 0.5037, 0.1099, 0.1779], ["P", "1a", 0.7863, 0.6042, 0.6864], ["P", "1a", 0.7931, 0.669, 0.1845], ["O", "1a", 0.0403, 0.1968, 0.1594], ["O", "1a", 0.0422, 0.1622, 0.8493], ["O", "1a", 0.0665, 0.4393, 0.35], ["O", "1a", 0.105, 0.3639, 0.6552], ["O", "1a", 0.26, 0.1659, 0.7202], ["O", "1a", 0.2818, 0.5495, 0.2097], ["O", "1a", 0.2929, 0.7285, 0.6717], ["O", "1a", 0.296, 0.0961, 0.1346], ["O", "1a", 0.4697, 0.9144, 0.2101], ["O", "1a", 0.4931, 0.8403, 0.5139], ["O", "1a", 0.5308, 0.0825, 0.7154], ["O", "1a", 0.534, 0.1202, 0.02], ["O", "1a", 0.6167, 0.446, 0.7135], ["O", "1a", 0.6269, 0.4756, 0.0274], ["O", "1a", 0.6432, 0.7212, 0.2014], ["O", "1a", 0.6523, 0.634, 0.5023], ["O", "1a", 0.6971, 0.8971, 0.8531], ["O", "1a", 0.699, 0.2684, 0.3568], ["O", "1a", 0.8569, 0.0033, 0.5124], ["O", "1a", 0.8855, 0.3908, 0.0074], ["O", "1a", 0.917, 0.5434, 0.6575], ["O", "1a", 0.9239, 0.6537, 0.369], ["O", "1a", 0.941, 0.8303, 0.1441], ["O", "1a", 0.948, 0.7963, 0.8371]], "relaxed_in": "r²SCAN+U (U = 1 eV on V and 3 eV on W)", "starting_structure": "a calculated one from the Materials Project"}, "values": {"band_gap_eV": 2.75, "gap_type": "direct", "valence_top_at": "near k = (0.37, 0.08, −0.1)", "conduction_bottom_at": "near k = (0.37, 0.08, −0.1)", "least_direct_gap_eV": 2.75, "band_gap_with_spin_orbit_eV": 2.74, "sizes_of_the_largest_moments_within_atomic_spheres_μB": {"V": 0.8}}, "ground_state": {"method": "r²SCAN+U", "program": "dft", "energy_above_hull_meV_per_atom": 1, "band_gap_eV": 1.12, "band_gap_with_spin_orbit_eV": 1.11, "magnetic_order": "ferromagnetic", "kind_of_order_is_decided_in_this_method": false}, "notes_on_the_results": {"notes": ["Both edges belong to the majority spin.", "The valence bands are as high at a point near k = (0.24, 0.19, 0.08), to within 0.01 eV.", "The conduction bands are as low at a point near k = (−0.61, 0.4, 0.43), to within 0.01 eV.", "The gap with spin–orbit coupling is HSE06's, less the 0.01 eV that the coupling takes from the gap in r²SCAN+U on this structure.", "The remaining notes are on the crystal's structure and ground state.", "The crystal's relaxation began in space group R3 with 34 atoms in the primitive cell, and didn't keep that symmetry."]}, "run_times": {"this_property": ["HSE06 single point with band energies (34 atoms, 3×3×3 k-mesh, bands at 13 k-points, spin-polarised): 2.8 min on 32 vCPUs (AMD EPYC)."]}}